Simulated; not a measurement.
{"formula": "CaGe4O9", "space_group": "C2", "property": "effective masses", "method": {"name": "r²SCAN without spin–orbit coupling or phonons, as the bare bands' conductivity masses, averaged over each edge's carriers at 300 K", "program": "The DFT code and BoltzTraP2 26.3.1"}, "notes": ["A carrier's mass is the harmonic mean over directions.", "The distance to the next band is the least at one k-point, among the states within 0.1 eV of the edge.", "Coordinates of k are in the reciprocal axes of the conventional cell.", "The remaining notes are on the crystal's structure and ground state.", "The gap in r²SCAN is typically 20 to 30% too narrow, by our tests."], "caution": "Some of these results are doubtful; see the notes after them.", "structure": {"cell": {"a": 7.209, "b": 11.119, "c": 4.715, "beta": 116.14}, "sites": [["Ca", "2a", 0, 0, 0], ["Ge", "2a", 0, 0.6866, 0], ["Ge", "2b", 0, 0.5106, 0.5], ["Ge", "4c", 0.2249, 0.2861, 0.3173], ["O", "2a", 0, 0.2296, 0], ["O", "4c", 0.1052, 0.8169, 0.8468], ["O", "4c", 0.1441, 0.5719, 0.8755], ["O", "4c", 0.2016, 0.4212, 0.4917], ["O", "4c", 0.2218, 0.6732, 0.4023]], "relaxed_in": "r²SCAN", "starting_structure": "a calculated one from the Open Quantum Materials Database"}, "values": {"electron_mass_mₑ": 0.37, "electron_masses_by_direction_mₑ": {"at 5° from c": 0.34, "along b": 0.39, "at 5° from the normal to the bc plane": 0.4}, "electron_density_of_states_mass_mₑ": 0.37, "effective_density_of_conduction_states_at_300_K_per_cm3": 5.6e+18, "conduction_bottom_at": "Γ", "distance_to_the_next_conduction_band_eV": 2.75, "hole_mass_mₑ": 8.7, "hole_masses_by_direction_mₑ": {"at 4° from c": 3.9, "at 4° from the normal to the bc plane": 20, "along b": 24}, "hole_density_of_states_mass_mₑ": 19, "effective_density_of_valence_states_at_300_K_per_cm3": 2e+21, "valence_top_at": "near k = (0.45, 0, 0.31)", "distance_to_the_next_valence_band_eV": 0.02}, "ground_state": {"method": "r²SCAN", "program": "dft", "energy_above_hull_meV_per_atom": 27, "magnetic_order": "none"}, "notes_on_the_results": {"notes": ["HSE06 puts the valence top at Γ, so the holes' masses may differ from these."], "on_the_method": {"known_error": "We have no test on bands as narrow as its holes', whose masses depend strongly on the functional, and whose real carriers often hop as small polarons, while in our tests the electrons' masses of 12 semiconductors were 8% off HSE06's."}}, "run_times": {"this_property": ["r²SCAN single point with band energies, 5 runs (14 atoms, 60 k-points): from 7 s (bands at 104 k-points) to 19 s (bands at 250 k-points) on 16 vCPUs, summing to 72 s.", "r²SCAN single point with band energies (14 atoms, 60 k-points, bands at 1 k-point): 10 s on 4 vCPUs (AMD EPYC).", "BoltzTraP2, band interpolation and Boltzmann transport (14 atoms, 5 bands, 612 irreducible k-points): 8 s on 4 vCPUs (AMD EPYC).", "Together these used 20 vCPU-minutes."]}}